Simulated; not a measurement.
{"step": "CH3NH* → CH3* + NH*", "face": "CsCl-type RuSi(110)", "about": "Part of a network of reactions for the thermal atomic layer deposition of RuSi on itself. The slab was cut from the crystal at rev-vdW-DF2's lattice (a = 2.931 Å), and is 6.3 Å thick, with its lowest 50% of atoms held and Ru and Si outermost. In rev-vdW-DF2 it had the lowest surface energy of 8 endings of 5 low-index faces that aren't polar, each in its smallest cell, at chemical potentials midway between those of the film's equilibria with its two neighbouring solids. In rev-vdW-DF2's tests of this slab with Cl, CO and an adatom, a finer k-mesh than the energies' moved an energy of adsorption by up to 0.03 eV (1.5%), a wider cell (where the site was the same) by 0.02 eV (1.1%), and more held layers by 0.04 eV (2.2%), where the percentages are of those energies' mean size. The film is taken to be this form of the crystal, though it may grow in another, or be amorphous.", "method": "Plane-wave PAW DFT in our DFT code. rev-vdW-DF2 made the structures and vibrations, from starts that learned potentials proposed, and r²SCAN+rVV10, optB88-vdW and RPBE are single points on those structures. optB88-vdW is close kin to rev-vdW-DF2, so their agreement shows little, and RPBE has no dispersion, so it binds large fragments too weakly. A star marks what is adsorbed. Each fragment is alone in its cell on a clean face, where a film that grows is crowded and rough. Energies are electronic, with no zero-point energy unless they say so. The slab is Ru32Si32, with its lowest 32 atoms held, in a cell of 0.97 nm² by 22.5 Å, with a dipole correction. Its k-mesh is 2×2 shifted for structures and 3×3 for energies, which are extrapolated from a Gaussian smearing of 0.2 eV. Each energy had a search for lower electronic states. rev-vdW-DF2's also tested for a magnet, and the other methods have spin only where it found one. Wavenumbers are with the slab held still, so by the reduced mass the stretch of a bond to one of its atoms is too low, by up to about half where that atom is much the lighter. Reactants and products are each at their lowest found, and apart, from runs that aren't among those timed here. Atoms count as bonded within 1.22 times the sum of their covalent radii plus 0.1 Å, and hollows of different stacking aren't told apart.", "search": "The learned potential PET-MAD began 18 scans and 40 guesses with the bonds half made, and refined the lowest, which it also tried at 24 other places. Another learned potential climbed from 32 copies of the lowest tops. DFT tried 3 of the lowest paths, and a lower one may exist. Moves between sites and conformers are taken to be faster than the step. One calculator jumped between all these structures, which is the likely cause of any warning on its trajectory's energy.", "known_errors": ["Against 15 barriers of small molecules on Ru, Rh, Ir and NiAl, derived from measurements (three are those of functionals that match molecular beams, one of them RPBE), the mean absolute error was 0.41 eV (46% of the mean size) in rev-vdW-DF2, 0.50 (55%) in r²SCAN+rVV10, 0.35 (39%) in optB88-vdW and 0.16 (18%) in RPBE. On average rev-vdW-DF2 put the 7 from the gas 0.56 eV (77%) too low, the 5 splittings on the surface 0.29 eV (31%) too low and the 3 recombinations 0.28 eV (22%) too high. In rev-vdW-DF2, 29 differences between them of over 0.2 eV (0.87 on average) were 58% off, and 86% had the right sign. So rev-vdW-DF2 missed our pass mark (0.2 eV and 25%, with differences under 50% off and 85% right in sign). RPBE met it. Trends between faces are barely tested. No measured case had a halogen, a precursor or a large ligand, or was on Mo or a silicide.", "A random 162 steps were searched again on PET-MAD alone, about three times as hard and from another seed. In rev-vdW-DF2 its top was over 0.1 eV lower (about 14% of a typical barrier) in 24, and that much higher in 11. Only 10 of the lower ones were converged saddles that lead to the products, and those were at most 0.5 eV lower.", "As a test of the program alone, VASP made r²SCAN+rVV10 single points on the same structures for 1099 steps of smaller fragments without spin. Its barriers differed from our DFT code's by a mean 0.004 eV (0.6% of their mean size), and by at most 0.03."], "outcome": "The top is a saddle that was converged on DFT's forces, with a negative curvature along its mode. DFT relaxations from its two sides gave the structures before and after it. Those could stop at 0.05 eV/Å, so either may be a shelf and no true minimum.", "top_above_the_reactants_eV": {"rev-vdW-DF2": 1.7, "r²SCAN+rVV10": 1.71, "optB88-vdW": 1.77, "RPBE": 1.93, "range": "0.23 eV, 13% of their mean size (0.07 eV without RPBE)"}, "reaction_energy_eV": {"rev-vdW-DF2": -0.03, "r²SCAN+rVV10": -0.08, "optB88-vdW": 0.01, "RPBE": 0.18, "range": "0.26 eV, of values near zero (0.09 eV without RPBE)", "signs": "differ, but only by RPBE's"}, "rates": {"about": "By transition-state theory, at kT/h over the highest in free energy of the top and the two sides, with no tunnelling, diffusion or count of equivalent paths. Where two fragments meet, a constant is per site, and is to be multiplied by both coverages. The adsorbate's atoms vibrate harmonically on a rigid slab, with imaginary modes and those under 50 cm⁻¹ raised to that, which understates the entropy of what is loosely bound.", "°C": [200, 300, 400], "forward": {"rev-vdW-DF2_zero_point_change_to_the_top_eV": -0.1, "rev-vdW-DF2_prefactor_over_the_top_at_300_°C_per_s": "6.2e+12", "log10_rate_constant_per_s": {"rev-vdW-DF2": [-4.4, -1.3, 0.9], "r²SCAN+rVV10": [-4.5, -1.4, 0.8], "optB88-vdW": [-5.1, -1.9, 0.3], "RPBE": [-6.8, -3.3, -0.9], "range": [2.4, 2.0, 1.8], "range_without_RPBE": [0.7, 0.6, 0.6]}}, "backward": {"rev-vdW-DF2_zero_point_change_to_the_top_eV": 0.01, "rev-vdW-DF2_prefactor_over_the_top_at_300_°C_per_s": "1.5e+12", "log10_rate_constant_per_s": {"rev-vdW-DF2": [-6.3, -3.1, -0.8], "r²SCAN+rVV10": [-7.1, -3.7, -1.3], "optB88-vdW": [-6.7, -3.4, -1.1], "RPBE": [-6.6, -3.3, -1.0], "range": [0.8, 0.6, 0.5], "range_without_RPBE": [0.8, 0.6, 0.5]}}}, "in_rev-vdW-DF2": {"apart": {"CH3NH*": "N to 1 Ru and 1 Si", "CH3*": "C to 1 Ru", "NH*": "N to 2 Ru and 1 Si"}, "along_the_path": {"before": {"eV_against_the_top_on_the_structures_mesh": -1.64, "parting_C1–N5_Å": 1.48, "bonded": "N to 1 Ru and 1 Si"}, "top": {"eV_against_the_top_on_the_structures_mesh": 0.0, "parting_C1–N5_Å": 1.95, "bonded": "C to 1 Ru; N to 2 Ru and 1 Si"}, "after": {"eV_against_the_top_on_the_structures_mesh": -1.64, "parting_C1–N5_Å": 2.74, "bonded": "C to 1 Ru; N to 2 Ru and 1 Si"}}, "at_the_top": {"bonds_to_the_slab_Å": {"C1–Ru(s)": [2.51], "N5–Si(s)": [1.79], "N5–Ru(s)": [2.17, 2.24]}, "own_bonds_Å": {"C1–H2": 1.09, "C1–H3": 1.09, "C1–H4": 1.09, "N5–H6": 1.02}, "bader_charge_e": -0.83, "bader_charges_e": {"C1": -0.04, "H2": 0.04, "H3": 0.07, "H4": 0.05, "N5": -1.35, "H6": 0.4}, "work_function_eV": {"clean": 5.14, "with_it": 4.39}, "d_band_centre_of_the_bonded_atoms_when_clean_eV": -1.33, "largest_move_of_a_slab_atom_Å": 0.29, "wavenumbers_cm-1": "589i 117 234 245 269 360 510 695 750 860 1101 1142 1388 1395 2963 3071 3116 3406", "structure_Å": "C1 0.00 0.00 2.38; H2 0.88 0.20 2.99; H3 -0.13 -1.07 2.18; H4 -0.93 0.44 2.73; N5 0.36 1.47 1.15; H6 0.54 2.01 2.00; Ru(s) 0.43 -0.41 -0.06; Si(s) -0.81 2.16 -0.02; Ru(s) 2.05 1.92 -0.13"}}, "run_times": ["a search for a fragment's poses with the learned potential PET-MAD (70 atoms): 447 s on 16 vCPUs (Intel Xeon).", "a search for a step's saddles with the learned potential PET-MAD (70 atoms): 1,103 s on 16 vCPUs (AMD EPYC).", "rev-vdW-DF2 search for a saddle and its ends in our DFT code, with the learned potential PET-MAD choosing the steps, 2 runs (70 atoms): 218 to 1,754 s each on 16 vCPUs (AMD EPYC, Intel Xeon).", "rev-vdW-DF2 relaxation of a slab in our DFT code (64 atoms): 22 s on 16 vCPUs (AMD EPYC).", "rev-vdW-DF2 single point on a slab in our DFT code, with a search for lower electronic states, 3 runs (64 to 70 atoms): 13 to 363 s each on 16 vCPUs (AMD EPYC, Intel Xeon).", "r²SCAN+rVV10 single point on a slab in our DFT code, with a search for lower electronic states, 2 runs (64 to 70 atoms): 57 to 241 s each on 16 vCPUs (AMD EPYC, Intel Xeon).", "optB88-vdW single point on a slab in our DFT code, with a search for lower electronic states, 2 runs (64 to 70 atoms): 25 to 134 s each on 16 vCPUs (AMD EPYC, Intel Xeon).", "RPBE single point on a slab in our DFT code, with a search for lower electronic states, 2 runs (64 to 70 atoms): 15 to 22 s each on 16 vCPUs (AMD EPYC).", "searches for saddles and their ends with a learned potential, and not DFT (70 atoms): 13 s on one shared H100.", "rev-vdW-DF2 force constants of an adsorbate by finite differences in our DFT code (70 atoms): 899 s on 16 vCPUs (Intel Xeon)."]}